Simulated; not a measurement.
{"formula": "AgSO4·H2O", "space_group": "P-1", "property": "orbital make-up of the electronic states", "method": {"name": "r²SCAN, with Löwdin's projections of the states", "program": "our DFT code", "known_error": "In our tests on 61 crystals, our DFT code and VASP agreed within 0.05 eV on a centre and 1 point on a share nine times in ten, but another choice of orbitals often changes a share by 10 to 60% of itself, and typically moves a centre by 0.1 eV, or by 0.3 for an early metal's d and 0.7 for a metal's p."}, "notes": ["Our DFT code projects the states on free atoms' orbitals, made orthogonal by Löwdin's method, and our own script averages over energy, so counts and shares are approximate.", "A shell's centre is the mean energy of the middle 80% of its filled states, over all its element's atoms, and its marks are the means around their 10% and 90% points. Its count includes its share of the bonds, so a formally empty shell has one too.", "What a shell has below the lowest energy that is counted, as in the 2s bands of N, O and F, is left out, so its count can be short.", "Energies are from the valence-band top, and states are counted down to −12 eV. A shell may have gaps between its marks, so its centre is a mean and needn't be a level. Weight in a distant band can pull a mark far out, and the centre too.", "The shares of the highest filled and the lowest empty state are means over any states that are degenerate with them. Those within 0.3 eV can differ, since a flatter band nearby can outweigh that state.", "The rest of the states lies in shells that aren't named, such as most elements' outer s, or in no orbital, as between the atoms. Most metals' empty p shells aren't projected on, so their neighbours' counts and shares take in part of that weight.", "The remaining notes are on the crystal's structure and ground state.", "r²SCAN can choose the wrong magnetic order, or give one to a crystal that really has none."], "caution": "The crystal's structure or ground state is in some doubt; see the notes after the results.", "values": {"filled_shells": {"Ag 4d": {"electrons_per_atom": 9.4, "centre_eV": -2.65, "lower_mark_eV": -4.9, "upper_mark_eV": -1.0}, "H 1s": {"electrons_per_atom": 0.3, "centre_eV": -7.53, "lower_mark_eV": -8.7, "upper_mark_eV": -4.9}, "S 3p": {"electrons_per_atom": 1.2, "centre_eV": -6.56, "lower_mark_eV": -7.6, "upper_mark_eV": -3.5}, "O 2p": {"electrons_per_atom": 4.9, "centre_eV": -3.71, "lower_mark_eV": -7.6, "upper_mark_eV": -0.8}}, "shares_within_0.3_eV_of_the_valence_band_top_percent": {"O 2p": 62, "Ag 4d": 34, "the rest": 3}, "shares_within_0.3_eV_of_the_conduction_band_bottom_percent": {"Ag 4d": 49, "O 2p": 46, "S 3p": 1, "the rest": 4}, "shares_of_the_highest_filled_state_percent": {"O 2p": 67, "Ag 4d": 30, "S 3p": 1, "the rest": 3}, "shares_of_the_lowest_empty_state_percent": {"Ag 4d": 50, "O 2p": 44, "S 3p": 1, "the rest": 5}}, "structure": {"cell": {"a": 5.141, "b": 5.402, "c": 7.912, "alpha": 106.43, "beta": 105.08, "gamma": 92.77}, "sites": [["Ag", "1a", 0, 0, 0], ["Ag", "1f", 0.5, 0, 0.5], ["H", "2i", 0.0048, 0.2592, 0.6795], ["H", "2i", 0.2035, 0.6201, 0.2207], ["S", "2i", 0.3826, 0.6801, 0.7664], ["O", "2i", 0.1455, 0.7886, 0.275], ["O", "2i", 0.2695, 0.4261, 0.631], ["O", "2i", 0.2762, 0.7226, 0.9282], ["O", "2i", 0.3149, 0.3171, 0.1724], ["O", "2i", 0.3177, 0.8994, 0.6904]], "relaxed_in": "r²SCAN", "starting_structure": "a calculated one from the Open Quantum Materials Database"}, "ground_state": {"method": "r²SCAN", "program": "our DFT code", "energy_above_hull_meV_per_atom": 0, "magnetic_order": "antiferromagnetic"}, "notes_on_the_results": {"notes": ["The remaining notes are on the crystal's structure and ground state.", "Without a U, the gap in r²SCAN of a compound with moments on an open d shell can be several times too narrow."]}, "run_times": {"this_property": ["Our DFT code, r²SCAN single point with density of states (36 atoms, 72 k-points, 528-point k-mesh for the density of states, spin-polarised): 6.5 min on 16 vCPUs (AMD EPYC)."]}}